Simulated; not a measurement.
{"formula": "KNaTeO3·3H2O", "space_group": "P31c", "property": "electric field gradients and quadrupole couplings", "method": {"name": "r²SCAN", "program": "dft", "known_error": "In our tests on 74 crystals, 83 quadrupole couplings of various elements lay typically 10% from the measured ones, and within 25% four times in five, though small ones can be far off."}, "notes": ["The gradients are for atoms at rest. Vzz is the tensor's principal value of largest size. A coupling is the size of eQVzz/h, for the isotope's tabulated quadrupole moment Q (Stone, IAEA, INDC(NDS)-0833, 2021). A site's number counts its element's sites in the structure's order.", "Spin–orbit coupling is left out, which can move the gradients at and beside Te. In our tests it moved some heavy elements' by next to nothing, and Bi's in Bi₂Se₃ by over half.", "Our tests had no ²H. Where water or a CH₃, NH₃ or NH₄ group turns, a measured coupling is an average, and can be far smaller.", "The remaining notes are on the crystal's structure and ground state.", "The gap in r²SCAN is typically 20 to 30% too narrow, by our tests."], "caution": "Some of these results are doubtful; see the notes after them.", "values": {"sites": {"K": {"Vzz_1e21_V_per_m2": -1.39, "asymmetry": 0.0, "isotope": "39K", "quadrupole_coupling_size_MHz": 2.03, "highest_NQR_line_MHz": 1.01}, "Na": {"Vzz_1e21_V_per_m2": 0.25, "asymmetry": 0.0, "Vzz_axis": "along c", "isotope": "23Na", "quadrupole_coupling_size_MHz": 0.637, "highest_NQR_line_MHz": 0.319}, "H1": {"Vzz_1e21_V_per_m2": 3.33, "asymmetry": 0.11, "isotope": "2H", "quadrupole_coupling_size_MHz": 0.23, "highest_NQR_line_MHz": 0.179}, "H2": {"Vzz_1e21_V_per_m2": 3.09, "asymmetry": 0.13, "isotope": "2H", "quadrupole_coupling_size_MHz": 0.214, "highest_NQR_line_MHz": 0.167}, "Te": {"Vzz_1e21_V_per_m2": -42.2, "asymmetry": 0.0}, "O1": {"Vzz_1e21_V_per_m2": -13.0, "asymmetry": 0.83, "isotope": "17O", "quadrupole_coupling_size_MHz": 8.02, "highest_NQR_line_MHz": 2.18}, "O2": {"Vzz_1e21_V_per_m2": 10.6, "asymmetry": 0.19, "isotope": "17O", "quadrupole_coupling_size_MHz": 6.56, "highest_NQR_line_MHz": 1.95}}}, "structure": {"cell": {"a": 6.518, "c": 8.863}, "sites": [["K", "2b", "1/3", "2/3", 0], ["Na", "2b", "1/3", "2/3", 0.4283], ["H", "6c", 0.0232, 0.4319, 0.707], ["H", "6c", 0.0565, 0.6829, 0.6971], ["Te", "2a", 0, 0, 0.4694], ["O", "6c", 0.0049, 0.5491, 0.2648], ["O", "6c", 0.0937, 0.2888, 0.5657]], "relaxed_in": "r²SCAN", "starting_structure": "a measured one from the Crystallography Open Database"}, "ground_state": {"method": "r²SCAN", "program": "dft", "energy_above_hull_meV_per_atom": 0, "magnetic_order": "none"}, "notes_on_the_results": {"notes": ["Where the asymmetry is near 1, Vzz's sign and axis say little."]}, "run_times": {"this_property": ["r²SCAN single point with electric field gradients (30 atoms, 150 k-points): 9 s on 16 vCPUs (AMD EPYC)."]}}